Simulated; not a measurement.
{"formula": "Fe4Al2C", "space_group": "I4_1/amd", "property": "magnetic moments under pressure", "method": {"name": "r²SCAN, from cells of slightly less and more volume with the shape and atoms relaxed, at 0 K", "program": "dft", "known_error": "In our tests of r²SCAN on three strongly magnetic metals, the net moment's fall with pressure was within 12% of the measured one in two of them, but three times too small in YFe₂, and in 29 crystals whose d ln m/d ln V was 1 or more, another meta-GGA found no magnetic order in half, and typically differed by a factor of two in the rest."}, "notes": ["The remaining notes are on the crystal's structure and ground state.", "r²SCAN puts the magnetic metals Cr, Fe and Co too low in energy beside many of their compounds, so one that has been made can seem unstable, most of all where that element is among its competing phases.", "r²SCAN can give a metal moments that are too large, or that the real one lacks, and can choose the wrong order."], "caution": "The crystal's structure or ground state is in some doubt; see the notes after the results.", "values": {"log_moment_slope_with_log_volume": 1.45, "hydrostatic_bulk_modulus_GPa": 153}, "structure": {"origin_choice": 2, "cell": {"a": 3.831, "c": 21.593}, "sites": [["Fe", "8e", 0, 0.25, 0.1238], ["Fe", "8e", 0, 0.25, 0.7852], ["Al", "8e", 0, 0.25, 0.2947], ["C", "4a", 0, 0.75, 0.125]], "relaxed_in": "r²SCAN", "starting_structure": "a calculated one, made by putting other elements into a structure from the Materials Project or the Crystallography Open Database and relaxing it with the learned potential PET-OMat"}, "ground_state": {"method": "r²SCAN", "program": "dft", "energy_above_hull_meV_per_atom": 123, "magnetic_order": "ferrimagnetic", "kind_of_order_is_decided_in_this_method": false}, "notes_on_the_results": {"notes": ["With 2% less and more volume (steps of 0.02 in ln V), and the shape and atoms relaxed, in the same magnetic order, the pressure changes by +3.20 and −2.93 GPa, which is a bulk modulus of 153 GPa. Each 1% of volume changes a by 0.27% and c by 0.47%.", "The integral of the spin density's size, which is 1.38 μB per atom, changes by −2.93% when squeezed and by +2.87% when stretched, so d ln m/d ln V is 1.45. The net moment changes by −0.026 and +0.031 μB per formula unit.", "The remaining notes are on the crystal's structure and ground state.", "The magnetic order is undecided, since the lowest states are too close to rank with confidence.", "In its magnetic order, a distortion strains the crystal by up to 0.5% and shifts atoms by up to 0.04 Å, which is averaged out in the structure that is given."]}, "run_times": {"this_property": ["r²SCAN relaxation in a fixed cell, 8 runs (14 atoms, 640 k-points, spin-polarised): from 48 s to 3.6 min (both of those: 4 steps) on 16 vCPUs (AMD EPYC), summing to 13 min."]}}